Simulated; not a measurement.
{"step": "H2* → 2 H*", "covered_by": "I*, 9 in the cell, or 6.5 a nm²", "face": "Al₃Ta(110)", "about": "Part of a network of reactions for the thermal atomic layer deposition of Al3Ta on itself. The slab was cut from the crystal at rev-vdW-DF2's lattice (a = 3.846, c = 8.550 Å), and is 8.1 Å thick, with its lowest 57% of atoms held and Al outermost. In rev-vdW-DF2 it had the lowest surface energy of 23 endings of 9 low-index faces that aren't polar, each in its smallest cell, at chemical potentials midway between those of the film's equilibria with its two neighbouring solids. In rev-vdW-DF2's tests of this slab with Cl, CO and an adatom, a finer k-mesh than the energies' moved an energy of adsorption by up to 0.01 eV (0.7%), a wider cell (where the site was the same) by 0.01 eV (0.6%), and more held layers by 0.04 eV (2.3%), where the percentages are of those energies' mean size.", "method": "Plane-wave PAW DFT in our DFT code. rev-vdW-DF2 made the structures and vibrations, from starts that learned potentials proposed, and r²SCAN+rVV10, optB88-vdW and RPBE are single points on those structures. optB88-vdW is close kin to rev-vdW-DF2, so their agreement shows little. RPBE has no dispersion, so it binds large fragments too weakly, to the slab and to each other. A star marks what is adsorbed. Energies are electronic, with no zero-point energy unless they say so. PET-MAD ran with D3 dispersion. The slab is Al66Ta18, with its lowest 48 atoms held, in a cell of 1.40 nm² by 27.5 Å, with a dipole correction. Its k-mesh is 2×2 shifted for structures and 3×3 for energies, which are extrapolated from a Gaussian smearing of 0.2 eV. Each energy had a search for lower electronic states. rev-vdW-DF2's also tested for a magnet, and the other methods have spin only where it found one. In a bond or a structure the slab's atoms are marked (s) and the layer's (l), and z is from the slab's highest atom under the layer alone. Atoms count as bonded within 1.22 times the sum of their covalent radii plus 0.1 Å, and hollows of different stacking aren't told apart. Wavenumbers are with the slab held still, so by the reduced mass the stretch of a bond to one of its atoms is too low, by up to about half where that atom is much the lighter. The layer is held still too, so the stretch of a heavy atom's bond to one of its light atoms can be several times too low. The layer's copies are spectators, and whatever the equation names is added to them. Every structure has that same count, which stay whole on the slab but are arranged anew, and its energy is taken against the layer alone, as its own search arranged it, which needn't be the lowest way. What is added can squeeze the spectators into the rest of a small cell, which can cost more than on a wide face at this coverage. Only a metal atom that is added, bare or in a complex, may bond to spectators, and not if one of its ligands is their like. Any other bond to one counts as another species, and so as another step. Whether such a layer would form, or last at a process's temperature, isn't tested here. Each reactant and product is at its lowest found, in a cell of its own with the whole layer. But H2* was sought by landing the free molecule, so a lower form may lie behind a barrier. A path may pass through such a form, and the values still count from the given one.", "the_layer_alone_in_rev-vdW-DF2": {"copies_by_their_bonds": {"I to 2 Al": 4, "I to 1 Al": 3, "I to 2 Al and 1 Ta": 2}}, "search": "The learned potential PET-MAD began 18 scans and 40 guesses with the bonds half made, tried tops in 128 further arrangements of the spectators, and refined the lowest. DFT tried 4 of its lowest paths, and a lower one may exist. Moves between sites, of the spectators too, are taken to be faster than the step.", "known_errors": ["Against 15 barriers of small molecules on Ru, Rh, Ir and NiAl, derived from measurements (three are those of functionals that match molecular beams, one of them RPBE), the mean absolute error was 0.41 eV (46% of the mean size) in rev-vdW-DF2, 0.50 (55%) in r²SCAN+rVV10, 0.35 (39%) in optB88-vdW and 0.16 (18%) in RPBE. On average rev-vdW-DF2 put the 7 from the gas 0.56 eV (77%) too low, the 5 splittings on the surface 0.29 eV (31%) too low and the 3 recombinations 0.28 eV (22%) too high. In rev-vdW-DF2, 29 differences between them of over 0.2 eV (0.87 on average) were 58% off, and 86% had the right sign. So rev-vdW-DF2 missed our pass mark (0.2 eV and 25%, with differences under 50% off and 85% right in sign). RPBE met it. Trends between faces are barely tested. No measured case had a halogen, a precursor or a large ligand, or was on Mo or a silicide.", "That check is of clean faces. Among spectators only two values were checked, water's binding among O on Ru and CO's barrier to burning among O on Rh (with 0.44 of a layer, against the measured 0.5), and the mean absolute error was 0.18 eV (20% of the mean size) in rev-vdW-DF2, 0.33 (37%) in r²SCAN+rVV10, 0.18 (21%) in optB88-vdW and 0.27 (30%) in RPBE. These are too few for a pass.", "A lower arrangement may exist. A fragment that is no step's reactant has seldom had such a start.", "Of 161 random states and tops on covered faces, a search twice as long from another seed found one lower by over 0.1 eV for 29 (18%), by 1.12 eV at most, and only a higher one for 25. It found one for 1 of the 2 that had none.", "In 14 random cases with no spin in the narrower cells, VASP's r²SCAN+rVV10 gave the saddles' heights over their two ends within 0.008 eV of this program's on average (1.0% of their mean size), and 0.04 eV at worst."], "outcome": "The top is a saddle that was converged on DFT's forces, with a negative curvature along its mode. DFT relaxations from its two sides gave the structures before and after it. Those could stop at 0.05 eV/Å, so either may be a shelf and no true minimum. The saddle's mode hardly changes the reacting H–H distance, so it's mainly another motion, such as a turn, a slide or an approach to the slab.", "top_above_the_reactants_eV": {"covered": {"rev-vdW-DF2": 0.82, "r²SCAN+rVV10": 0.86, "optB88-vdW": 0.82, "RPBE": 0.97, "range": "0.15 eV, 17% of their mean size (0.04 eV without RPBE)"}, "clean": {"rev-vdW-DF2": 1.0, "r²SCAN+rVV10": 1.01, "optB88-vdW": 1.03, "RPBE": 1.08}}, "top_above_the_free_molecule_eV": {"covered": {"rev-vdW-DF2": 0.76, "r²SCAN+rVV10": 0.82, "optB88-vdW": 0.75, "RPBE": 0.98, "range": "0.23 eV, 28% of their mean size (0.07 eV without RPBE)", "signs": "agree"}, "clean": {"rev-vdW-DF2": 0.94, "r²SCAN+rVV10": 0.95, "optB88-vdW": 0.96, "RPBE": 1.09}}, "top_above_the_products_eV": {"covered": {"r²SCAN+rVV10": 1.3, "optB88-vdW": 0.99, "RPBE": 0.95}, "clean": {"rev-vdW-DF2": 0.82, "r²SCAN+rVV10": 0.85, "optB88-vdW": 0.86, "RPBE": 0.8}}, "reaction_energy_eV": {"covered": {"r²SCAN+rVV10": -0.44, "optB88-vdW": -0.17, "RPBE": 0.02, "signs": "too near zero to tell"}, "clean": {"rev-vdW-DF2": 0.18, "r²SCAN+rVV10": 0.15, "optB88-vdW": 0.17, "RPBE": 0.28}}, "rise_of_the_top_from_the_clean_face_eV": {"rev-vdW-DF2": -0.18, "r²SCAN+rVV10": -0.13, "optB88-vdW": -0.2, "RPBE": -0.1, "range": "0.10 eV, 66% of their mean size (0.07 eV without RPBE)", "signs": "agree"}, "rates": {"about": "By transition-state theory, at kT/h over the highest in free energy of the top and the two sides, with no tunnelling, diffusion or count of equivalent paths. Where two fragments meet, a constant is per site, and is to be multiplied by both coverages. The adsorbate's atoms vibrate harmonically on a rigid slab, with imaginary modes and those under 50 cm⁻¹ raised to that, which understates the entropy of what is loosely bound. They leave out the layer's own vibrations and the entropy of its arrangements.", "°C": [200, 300, 400], "forward": {"rev-vdW-DF2_zero_point_change_to_the_top_eV": 0.03, "rev-vdW-DF2_prefactor_over_the_top_at_300_°C_per_s": "5.0e+10", "log10_rate_constant_per_s": {"rev-vdW-DF2": [1.8, 3.3, 4.3], "r²SCAN+rVV10": [1.3, 2.8, 3.9], "optB88-vdW": [1.7, 3.2, 4.2], "RPBE": [0.1, 1.9, 3.1], "range": [1.7, 1.4, 1.2], "range_without_RPBE": [0.5, 0.5, 0.4]}}, "backward": {"rev-vdW-DF2_zero_point_change_to_the_top_eV": 0.01, "rev-vdW-DF2_prefactor_over_the_top_at_300_°C_per_s": "1.5e+13", "log10_rate_constant_per_s": {"rev-vdW-DF2": [1.6, 3.7, 5.2], "r²SCAN+rVV10": [-0.8, 1.7, 3.5], "optB88-vdW": [2.5, 4.4, 5.8], "RPBE": [2.9, 4.7, 6.1], "range": [3.7, 3.0, 2.6], "range_without_RPBE": [3.3, 2.7, 2.3]}}, "from_the_gas": {"about": "Of an ideal gas that is trapped at every collision, and then either leaves or takes this step, on 15 sites a nm². It assumes a free way to where the path begins, which may be a ready hole in the layer, so the real chance may be orders of magnitude lower.", "collisions_per_site_and_s_at_10_Pa": [57000.0, 52000.0, 48000.0], "log10_chance_per_collision_if_the_way_in_is_free": {"rev-vdW-DF2": [-10.0, -8.5, -7.4], "r²SCAN+rVV10": [-10.6, -9.0, -7.8], "optB88-vdW": [-9.9, -8.4, -7.3], "RPBE": [-12.4, -10.4, -9.0], "range": [2.5, 2.0, 1.7], "range_without_RPBE": [0.7, 0.6, 0.5]}}}, "in_rev-vdW-DF2": {"apart": {"H2*": "it lies clear of the slab", "H*": "H to 1 Al and 1 Ta"}, "along_the_path": {"before": {"eV_against_the_top_on_the_structures_mesh": -0.54, "parting_H1–H2_Å": 0.75, "bonded": "it lies clear of the slab"}, "top": {"eV_against_the_top_on_the_structures_mesh": 0.0, "parting_H1–H2_Å": 0.79, "bonded": "no bond to the slab"}, "after": {"eV_against_the_top_on_the_structures_mesh": -1.01, "parting_H1–H2_Å": 1.97, "bonded": "H to 2 Al and 1 Ta; H to 1 Al and 1 Ta"}}, "at_the_top": {"bonds_to_the_slab_Å": "none, and the nearest contact is 2.42 Å", "own_bonds_Å": {"H1–H2": 0.79}, "bader_charge_e": -0.09, "bader_charges_e": {"H1": -0.14, "H2": 0.05}, "work_function_eV": {"the_layer_alone": 5.19, "with_it": 5.2}, "wavenumbers_cm-1": "309i 315 414 505 538 3592", "to_the_nearest_spectators_Å": ["H2–I(l) 2.59", "H1–I(l) 3.17", "H1–I(l) 3.29"], "structure_Å": "H1 0.00 0.00 0.95; H2 -0.41 0.29 1.55; I(l) -1.83 2.18 2.60; I(l) -0.65 -2.87 2.12; I(l) 2.76 -1.26 2.23"}}, "notes": ["The two faces' tops are bound in unlike ways, so their difference includes a change of path."], "notes_on_the_results": {"doubts": ["H*, with the layer, moves an atom of the slab by about 1.73 Å, so it doesn't simply lie on the face as that was cut."]}, "run_times": ["a search for a fragment's layers with the learned potential PET-MAD (102 atoms): 1,970 s on 16 vCPUs (AMD EPYC).", "anneals by molecular dynamics, and relaxations with a learned potential, and not DFT (93 atoms): 127 s on one shared H100.", "relaxations with a learned potential, and not DFT (93 atoms): 2 s on one shared H100.", "rev-vdW-DF2 relaxation of a slab in our DFT code, 5 runs (93 atoms): 80 to 201 s each on 16 vCPUs (AMD EPYC, Intel Xeon).", "rev-vdW-DF2 single point on a slab in our DFT code, with a search for lower electronic states, 4 runs (93 to 95 atoms): 32 to 565 s each on 16 vCPUs (AMD EPYC, Intel Xeon).", "a search for a fragment's poses with the learned potential PET-MAD (86 atoms): 102 s on 16 vCPUs (AMD EPYC).", "a search for a step's saddles with the learned potential PET-MAD, 2 runs (86 to 95 atoms): 998 to 2,688 s each on 16 vCPUs (AMD EPYC, Intel Xeon).", "a search for a fragment's poses among spectators with the learned potential PET-MAD (95 atoms): 285 s on 16 vCPUs (AMD EPYC).", "rev-vdW-DF2 search for a saddle and its ends in our DFT code, with the learned potential PET-MAD choosing the steps (95 atoms): 3,731 s on 16 vCPUs (Intel Xeon).", "r²SCAN+rVV10 single point on a slab in our DFT code, with a search for lower electronic states, 2 runs (93 to 95 atoms): 156 to 182 s each on 16 vCPUs (AMD EPYC).", "optB88-vdW single point on a slab in our DFT code, with a search for lower electronic states, 2 runs (93 to 95 atoms): 77 to 88 s each on 16 vCPUs (Intel Xeon).", "RPBE single point on a slab in our DFT code, with a search for lower electronic states, 2 runs (93 to 95 atoms): 99 to 115 s each on 16 vCPUs (Intel Xeon).", "rev-vdW-DF2 force constants of an adsorbate by finite differences in our DFT code (95 atoms): 670 s on 16 vCPUs (Intel Xeon)."]}